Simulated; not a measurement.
{"film": "amorphous In–Ga–Zn oxide (In:Ga:Zn = 2:1:3)", "defect": "an oxygen vacancy", "method": "Plane-wave PAW DFT in VASP 6.6.1, with the potentials In_d, Ga_d_GW, Zn, O and H, at 450 eV, in a periodic amorphous cell of about 72 metal atoms, made self-consistent at the one k-point (¼, ¼, ¼). Each run begins with a rough one in PBEsol, which in a charged cell gives a BRMIX warning, as it starts from neutral atoms. Every run is a single point at a structure that r²SCAN relaxed in our DFT code, in a cell that a learned potential had quenched. A defect's structure is a minimum from a search about one site. It needn't be the lowest there, nor its charge the stable one. The cell has one defect for about 100 O, and a uniform background cancels any charge. Its O are matched to the perfect film's by the least movement, which also names any vacant site, and a distance from the defect is from the nearest of that site and its H. r²SCAN and LAK are meta-GGAs, and HSE06 is a screened hybrid. A shift is a core electron's binding energy, as XPS sees it, less its element's mean in the perfect cell. An initial-state shift has no hole, and is that of the depth of r²SCAN's 1s level, for the metals too. A shift with the hole comes from the cost in total energy of taking an electron from one atom's O 1s, In 3d, Ga 2p or Zn 2p shell and out of the cell, while the valence electrons relax, without spin, and the atoms and the other core electrons are held. That cost less the 1s level's depth is set against its mean over eight O, or two atoms of that metal, drawn at random from the perfect cell, and the difference is added to the initial-state shift. A defect's cell is aligned with the perfect one on the levels of the half of the atoms that lie furthest from the defect. The atoms described are any hydroxyl's O, the nearest metal to any H on metal and, where electrons are trapped, the nearby metal or pair of metals whose spheres gain most s electrons in r²SCAN. Beside an H, those must also match the metals that hold the electrons in our DFT code. If that leaves no O or no metal, the most changed one is added, which is that within 4 Å whose 1s level the defect moves most, up or down. In, Ga and Zn count as bonded to O within 2.65, 2.35 and 2.5 Å, and to H within 2.45, 2.2 and 2.25, and H to O within 1.3.", "film's_making": "The film is modelled by 7 cubic, periodic and stoichiometric cells of 162 atoms, with no surface and no hydrogen of their own. A learned potential cooled each from a melt, at 10 K/ps from 1,900 to 700 K, at no pressure. 3 more of this film's cells were dropped for beginning to crystallise. r²SCAN relaxed the cells to zero pressure, though a cube keeps a shear stress of about 1 GPa, and aged them: it put a vacancy (neutral, and +2) or a proton at each O, or a hydride beside each metal atom, relaxed, undid that and relaxed again, and kept any form that was over 0.04 eV lower with no O–O or metal–metal bond. A wider search can still find lower ones. A sputtered or ALD film isn't made so, and its structure may differ.", "known_errors": "An initial-state shift can have the wrong sign beside a defect: in our first 450 or so defects, r²SCAN's hole added 0.4 to 1.0 eV at a hydroxyl, and took 0.3 to 1.0 eV from a metal with trapped electrons, 0.2 ± 0.1 from a hydride's metal and 0.1 ± 0.2 from an O beside a vacancy. Beside a charged defect that was alone, with no free carriers, the shifts would be roughly 0.2 eV higher for each positive charge and lower for each negative one, which can be 100% of them, and that isn't added. The few drawn atoms leave the zero of the shifts with a hole unsure by about 0.04 eV, or 8% of a shift of 0.5 eV. In five defects' cells, a cutoff of 600 eV or four k-points moved r²SCAN's shifts by at most 0.01 eV, or 2% of their mean size. Between gases, such shifts were within about 5% of those of PySCF with all electrons, though each metal had only two or three gases. No larger cell was tried, and no second code has repeated a film.", "lab_check": "Against hydroxyls' measured O 1s shifts in eight crystalline hydroxides and oxyhydroxides, r²SCAN's were 14% (0.16 eV) off on average, mostly too small, which passes our bar of 25%. LAK's and HSE06's were 12% off. In amorphous InGaZnO₄, ZnGa₂O₄ and ZnAl₂O₄, seven separations of O 1s from a metal's line, less the same in that metal's own oxide, were 92% (0.23 eV) off in r²SCAN, which misses that bar, though the sources themselves scatter by 0.1 to 0.3 eV. The shifts of metal–metal bonds in GaSe and InSe had the right sign and were 33% too small, but are too few for a test. No shift at a vacancy or a hydride was checked.", "series": "XPS shifts: oxygen vacancies in amorphous In–Ga–Zn oxide (In:Ga:Zn = 2:1:3)", "cell": {"name": "cell 3, site 74", "atoms_with_no_defect": "In24 Ga12 Zn36 O90", "side_Å": 12.69, "film's_density_g/cm³": 6.06}, "charge": "+2", "metals_about_the_vacant_site_in_the_perfect_film": "GaZn3", "atoms_within_4_Å_of_the_defect_or_described_below,_by_their_numbers_in_this_cell,_xyz_in_Å": "the vacant site: 0.00 0.00 0.00; O 117: 1.07 -1.28 0.77; Zn 54: 0.41 1.10 -1.86; Ga 26: 0.59 -1.97 -0.90; Zn 69: 1.78 0.50 1.28; O 73: 1.24 -0.67 -2.08; Zn 61: -2.28 0.98 0.69; O 137: -1.26 -2.07 -0.86; O 128: -1.11 1.98 1.67; O 155: 1.36 2.49 -1.10; O 152: -1.19 0.93 -2.75; Ga 29: 0.60 -1.89 2.48; Ga 24: -2.13 -2.28 0.77; O 94: -3.05 -0.72 1.15; O 143: 3.31 0.57 0.08; O 151: 0.95 -0.19 3.24; O 139: 1.67 2.28 1.97; In 14: 0.50 3.45 0.68; Zn 59: -0.50 1.11 3.39; O 160: -1.03 -2.67 2.23; In 9: 3.32 -0.49 -1.75; O 95: -3.68 1.36 -0.50; Zn 52: -2.95 1.35 -2.29", "about_this_form": ["A wider search in r²SCAN has since found a lower form at this site and charge.", "The film doesn't go back once this defect is undone, so its changes include a lasting rearrangement."], "atoms": [{"line": "O 1s of atom 128", "is": "the most changed O within 4 Å", "neighbours_(and_how_many_O_each_metal_has)": "Zn at 1.83 Å (3 O), Zn at 1.96 Å (4 O), Zn at 2.02 Å (4 O), In at 2.40 Å (6 O)", "from_the_defect_Å": 2.82, "in_the_perfect_film": "Zn at 1.95 Å (4 O), Zn at 1.96 Å (4 O), Zn at 1.96 Å (4 O), In at 2.39 Å (6 O)", "moved_from_there_Å": 0.14, "initial-state_shift_in_r²SCAN_eV": 0.8, "of_which_the_change_from_the_perfect_film_eV": 0.97, "shift_with_the_hole_eV": {"r²SCAN": 0.64, "LAK": 0.66, "HSE06": 0.64}}, {"line": "Zn 2p of atom 54", "is": "the most changed metal within 4 Å", "neighbours": "O at 1.84, 1.85 and 1.96 Å; nearest metal In at 3.03 Å", "from_the_defect_Å": 2.2, "in_the_perfect_film": "O at 1.90, 1.92, 2.00 and 2.04 Å; nearest metal Ga at 2.98 Å", "moved_from_there_Å": 0.21, "initial-state_shift_in_r²SCAN_eV": 0.72, "of_which_the_change_from_the_perfect_film_eV": 1.01, "shift_with_the_hole_eV": {"r²SCAN": 0.53, "LAK": 0.49, "HSE06": 0.57}}], "other_atoms_within_4_Å": {"columns": "the atom (and its neighbours), its distance from the defect in Å, its initial-state shift in r²SCAN, and the change in that from the perfect film, in eV", "rows": ["O 117 (Ga2Zn) 1.84 0.45 0.70", "Ga 26 (4 O, was 5 O) 2.24 0.28 0.16", "Zn 69 (4 O) 2.24 0.43 0.50", "O 73 (InGaZn, was In2GaZn) 2.51 0.59 0.24", "Zn 61 (3 O, was 4 O) 2.57 1.13 0.90", "O 137 (Ga2Zn) 2.57 0.72 0.27", "O 155 (In2Zn2) 3.04 0.15 0.34", "O 152 (InZn2) 3.14 -0.19 0.14", "Ga 29 (4 O) 3.18 0.29 0.07", "Ga 24 (4 O) 3.21 0.28 0.02", "O 94 (InGaZn2) 3.34 0.59 0.01", "O 143 (InZn3) 3.36 0.03 -0.13", "O 151 (InGaZn2) 3.38 0.56 -0.12", "O 139 (In2Zn) 3.44 -0.40 0.13", "In 14 (6 O) 3.55 -0.01 0.27", "Zn 59 (4 O) 3.60 -0.10 0.03", "O 160 (Ga2Zn) 3.63 0.49 -0.06", "In 9 (5 O) 3.78 -0.04 -0.04", "O 95 (InZn3, was InZn4) 3.96 0.40 -0.18", "Zn 52 (4 O) 3.97 -0.14 -0.34"]}, "initial-state_shifts_in_r²SCAN_of_the_cell's_89_O": {"mean_change_from_the_perfect_film_of_the_12_within_4_Å_eV": 0.19, "greatest_eV": {"here": 0.8, "at_the_same_sites_in_the_perfect_film": 0.71}, "number_over_+0.8_eV": {"here": 0, "at_the_same_sites_in_the_perfect_film": 0}}, "rough_addition_to_the_shifts_beside_the_defect_if_it_were_alone,_with_no_background_or_free_carriers,_as_a_point_charge_in_the_film's_calculated_static_permittivity_eV": 0.36, "mean_seconds_for_one_hole_on_16_vCPUs,_with_the_last_two_starting_from_r²SCAN's_orbitals": {"the start in PBEsol": 258, "r²SCAN": 454, "LAK": 556, "HSE06": 2500}, "run_times": ["r²SCAN ground state, with core levels and field gradients, in VASP, 2 runs (161 to 162 atoms): 559 to 637 s each on 16 vCPUs (Intel Xeon).", "single points with a core hole in r²SCAN, then LAK, then HSE06, in VASP, 2 runs (161 atoms): 3,363 to 4,179 s each on 16 vCPUs (Intel Xeon).", "LAK ground state, with core levels and field gradients, in VASP (161 atoms): 1,076 s on 16 vCPUs (Intel Xeon).", "HSE06 ground state, with core levels and field gradients, in VASP (161 atoms): 4,047 s on 16 vCPUs (AMD EPYC)."]}